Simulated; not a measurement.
{"material": "amorphous SiO₂/largely crystalline HfO₂ with an oxide layer of 50% In and 50% Nd", "family": "dipole layers between amorphous silica and largely crystalline hafnia", "design": {"dopant": "Nd", "codopant": "In", "share": 50}, "added_cations_1e14_per_cm2": {"In": 3.63, "Nd": 3.63}, "method": "Learned potentials made this structure. NEP89 quenched the two films, and PET-MAD relaxed them, and then, with every mass set to 25 u, melted the middle of the stack at 5000 K, held it at 3200 K for 4.5 ps, cooled it to 1400 K in 9 ps and then to 100 K, and relaxed it. r²SCAN in our DFT code at 500 eV (PAW, Γ point, dipole correction) then relaxed it for up to 12 steps, towards 0.12 eV/Å. Atoms tagged 0 stayed where the potentials put them, and those tagged 2 moved as one body. The undoped stacks' and crystalline oxides' values were calculated beforehand in our DFT code, with the same PAW files. A threshold shift is the vacuum step of a blank, which is the same stack with a layer of HfO₂, less this stack's. The learned potential is poor for open 4f shells, so it melted La in place of Nd, and only the DFT relaxation tells the two apart. There Nd is trivalent, with its 4f electrons held in the core, so their levels are left out of the gap.", "check_against_measurements": "This method missed its check: for six elements, differences between mean shifts were 0.32 V off, where 0.25 was allowed and predicting no change gives 0.44. That supports a large change's direction, and not its size. The other quantities are unchecked. No measured shift was compared for In. No measured shift was compared for Nd.", "limits": "There is no silicon channel, gate metal or fixed charge, and the layer was put at the interface by hand. The potentials have no explicit long-range electrostatics. PET-MAD's energies favour large dipoles more than r²SCAN's do, so it probably exaggerates differences between layers. The slab's free faces can set its gap. The melt's height is fixed by an assumed volume for each oxide, which the added thickness mostly repeats.", "note": "This is one small glass. Its step scatters from glass to glass by 0.6 to 1.2 V, depending on the layer, so only the mean of many is a prediction. A state's shares are as our DFT code divides it among the atoms, and another division would give other shares.", "caution": "Some of these results are doubtful; see the notes after them.", "zero_of_the_shifts": "The blank only adds HfO₂ to HfO₂, which should shift nothing, yet its vacuum step lies 0.26 ± 0.05 V from that of the stack with no layer, for an unknown cause. So the zero of these shifts is unsure by about that much, and those from the blank were mostly more negative than the measured ones.", "threshold_shift_of_all_cells_V": {"mean": -0.443, "standard_error": 0.072, "cells": 127, "mean_from_the_stack_with_no_layer": -0.181}, "r2SCAN": {"vacuum_step_hafnia_less_silica_eV": -0.294, "slab_gap_eV": 2.962, "highest_filled_state_shares": {"O": 0.95, "Si": 0.0, "Hf": 0.05, "Nd": 0.0, "In": 0.0}, "lowest_empty_state_shares": {"O": 0.57, "Si": 0.04, "Hf": 0.03, "Nd": 0.02, "In": 0.34}, "threshold_shift_V": -1.602, "largest_force_left_eV_per_angstrom": 0.082, "dopants": {"In": {"effective_coordination_number": 4.62, "oxygen_bond_angstrom": 2.119, "share_of_its_oxygens_on_Si": 0.67, "share_of_its_oxygens_on_Hf": 0.39}, "Nd": {"effective_coordination_number": 6.21, "oxygen_bond_angstrom": 2.424, "share_of_its_oxygens_on_Si": 0.48, "share_of_its_oxygens_on_Hf": 0.52}}, "Si_O_Si_bridges": 41, "oxygens_on_one_Si": 14, "O_O_bonds": 0}, "structure_from_the_learned_potentials": {"cell_angstrom": [10.5, 10.5, 29.0], "elements": "O O O O Si Si O Si Si Si Si O O Si O O O O Si O O O Si O O O Si Si O Si Si Si Si O O O O Si O O O Si O Si O O O O Si O O O O O O Si Si O Si O O O O O Si O O O O Si O O Hf O O O O O O O O O O O O O O Hf O Hf O Hf O O Hf O O O O O Hf Hf O Hf O O O O O Hf O Hf Hf Hf O Hf O Hf O Hf O O O O O O Hf Hf Hf O Hf O O O Hf Hf Hf O O O O Hf Hf O O O O O Nd O Nd In O In Nd O O Nd O O O In In O", "tags": "11100110101111110100100100100100010101110111101110000011010011101010010111211112112221122211221212112121222222211222121212121112221211212112111211111111111111111111", "positions_angstrom": [[1.442, 4.205, 13.12], [1.454, 6.935, 13.444], [10.475, 2.61, 14.476], [1.158, 9.436, 7.253], [10.282, 9.322, 8.059], [5.345, 5.605, 13.834], [6.172, 10.292, 12.815], [3.871, 9.848, 6.567], [0.476, 2.828, 13.005], [7.702, 5.45, 6.519], [3.714, 0.257, 9.45], [5.714, 8.054, 11.324], [1.343, 5.773, 11.019], [9.147, 9.078, 13.592], [3.099, 7.485, 18.111], [9.802, 2.772, 11.911], [6.388, 6.367, 6.32], [8.653, 0.647, 10.699], [8.786, 3.986, 8.912], [4.925, 8.612, 6.397], [10.191, 4.597, 9.331], [4.45, 1.598, 8.889], [5.206, 7.167, 7.08], [10.407, 9.101, 14.597], [5.641, 7.363, 8.645], [8.546, 9.056, 5.479], [4.399, 8.305, 14.554], [4.771, 2.083, 7.376], [7.656, 3.997, 5.784], [1.228, 4.67, 9.848], [1.164, 9.407, 5.641], [3.706, 4.853, 7.976], [9.131, 0.048, 5.882], [4.786, 4.775, 9.171], [3.899, 6.18, 7.04], [7.991, 3.263, 10.194], [9.299, 10.493, 7.512], [8.472, 2.122, 11.32], [7.714, 8.774, 9.845], [4.756, 4.823, 15.152], [9.624, 7.906, 7.599], [8.967, 9.555, 10.548], [5.552, 7.18, 14.193], [7.115, 0.877, 13.62], [4.572, 10.173, 10.676], [0.422, 7.996, 5.233], [2.35, 0.754, 10.161], [7.237, 6.23, 10.602], [6.566, 7.59, 9.994], [3.931, 3.467, 7.144], [6.352, 2.299, 7.243], [4.395, 0.877, 6.332], [0.125, 0.099, 5.176], [2.744, 9.601, 5.383], [8.604, 0.131, 13.73], [2.388, 2.038, 11.143], [9.46, 7.758, 5.963], [9.352, 8.854, 11.962], [7.792, 2.586, 6.59], [8.871, 6.288, 5.743], [6.727, 5.06, 13.208], [7.28, 2.076, 12.429], [8.111, 7.934, 13.996], [8.246, 1.367, 5.6], [5.097, 9.399, 11.994], [8.867, 2.793, 7.801], [1.579, 3.194, 10.378], [2.251, 5.004, 8.674], [7.91, 5.144, 8.124], [0.87, 5.766, 12.587], [3.472, 9.816, 8.155], [10.311, 9.408, 9.654], [1.629, 2.291, 18.64], [2.982, 9.295, 20.141], [1.33, 9.464, 23.822], [1.258, 5.798, 16.335], [0.245, 9.44, 19.97], [8.324, 0.463, 17.858], [2.949, 5.963, 20.185], [6.573, 5.965, 23.824], [1.83, 2.242, 16.579], [3.391, 7.326, 15.367], [1.645, 7.713, 22.005], [9.388, 9.468, 23.772], [9.385, 5.973, 23.779], [5.692, 4.637, 17.773], [0.465, 0.596, 18.222], [5.426, 0.716, 23.393], [4.175, 4.223, 21.811], [8.017, 5.969, 22.302], [5.463, 9.439, 19.364], [4.371, 7.736, 19.708], [4.175, 0.716, 21.806], [6.901, 4.218, 22.009], [7.087, 6.026, 18.57], [6.9, 0.717, 22.008], [8.201, 7.656, 18.129], [4.131, 5.976, 23.77], [5.555, 2.536, 19.541], [2.98, 0.64, 18.351], [5.429, 4.217, 23.396], [4.587, 0.795, 19.584], [6.899, 7.717, 22.011], [4.468, 4.253, 19.654], [1.648, 0.716, 22.004], [9.427, 0.717, 21.818], [9.387, 2.467, 23.773], [6.574, 9.467, 23.824], [1.646, 4.22, 21.999], [2.763, 9.465, 22.288], [4.132, 9.468, 23.761], [9.382, 0.649, 19.671], [1.678, 9.393, 18.541], [0.183, 0.715, 23.399], [9.426, 4.22, 21.819], [5.425, 7.716, 23.397], [3.223, 4.678, 18.018], [0.183, 4.216, 23.4], [0.14, 6.005, 19.927], [0.18, 7.714, 23.403], [0.204, 2.345, 20.017], [1.329, 5.962, 23.823], [8.251, 9.47, 20.214], [1.33, 2.469, 23.816], [5.528, 6.03, 19.95], [4.249, 5.115, 12.713], [4.262, 5.924, 16.822], [2.766, 5.967, 22.291], [8.015, 9.467, 22.3], [4.132, 2.468, 23.76], [9.573, 4.118, 19.732], [6.574, 2.467, 23.82], [9.365, 2.685, 16.743], [5.249, 0.869, 17.475], [8.017, 2.467, 22.299], [9.525, 7.805, 19.696], [2.764, 2.468, 22.286], [1.979, 9.701, 16.365], [8.256, 2.444, 20.083], [9.428, 7.714, 21.818], [8.204, 6.015, 20.249], [1.576, 6.016, 18.561], [3.574, 0.624, 16.268], [4.175, 7.716, 21.808], [3.828, 2.579, 11.658], [9.798, 5.5, 12.701], [1.566, 1.71, 12.527], [0.695, 4.129, 18.342], [6.71, 9.39, 17.279], [0.52, 7.774, 18.063], [10.236, 0.726, 15.982], [8.068, 6.493, 12.548], [8.359, 4.557, 18.159], [3.48, 3.394, 13.671], [7.132, 2.584, 17.395], [4.796, 9.515, 15.551], [6.82, 1.39, 15.075], [5.67, 4.086, 10.993], [3.788, 1.77, 14.724], [3.982, 8.939, 13.095], [5.612, 7.219, 17.537], [0.392, 3.923, 16.165], [1.301, 7.716, 15.377], [3.064, 2.588, 20.073]]}, "structure_after_r2SCAN": {"cell_angstrom": [10.5, 10.5, 29.0], "elements": "O O O O Si Si O Si Si Si Si O O Si O O O O Si O O O Si O O O Si Si O Si Si Si Si O O O O Si O O O Si O Si O O O O Si O O O O O O Si Si O Si O O O O O Si O O O O Si O O Hf O O O O O O O O O O O O O O Hf O Hf O Hf O O Hf O O O O O Hf Hf O Hf O O O O O Hf O Hf Hf Hf O Hf O Hf O Hf O O O O O O Hf Hf Hf O Hf O O O Hf Hf Hf O O O O Hf Hf O O O O O Nd O Nd In O In Nd O O Nd O O O In In O", "tags": "11100110101111110100100100100100010101110111101110000011010011101010010111211112112221122211221212112121222222211222121212121112221211212112111211111111111111111111", "positions_angstrom": [[1.147, 4.088, 13.084], [0.761, 6.834, 13.454], [10.206, 2.347, 14.329], [1.158, 9.436, 7.253], [10.282, 9.322, 8.059], [4.989, 5.547, 13.806], [5.82, 10.342, 12.795], [3.871, 9.848, 6.567], [0.298, 2.634, 12.911], [7.702, 5.45, 6.519], [3.654, 0.276, 9.422], [5.58, 8.032, 11.329], [1.233, 5.749, 11.043], [8.736, 9.126, 13.55], [2.349, 7.305, 17.964], [9.708, 2.458, 11.744], [6.388, 6.367, 6.32], [8.34, 0.599, 10.447], [8.786, 3.986, 8.912], [4.925, 8.612, 6.397], [10.193, 4.584, 9.295], [4.45, 1.598, 8.889], [5.206, 7.167, 7.08], [9.86, 9.049, 14.69], [5.641, 7.363, 8.645], [8.546, 9.056, 5.479], [3.99, 8.216, 14.527], [4.771, 2.083, 7.376], [7.656, 3.997, 5.784], [1.216, 4.677, 9.84], [1.164, 9.407, 5.641], [3.706, 4.853, 7.976], [9.131, 0.048, 5.882], [4.773, 4.747, 9.168], [3.899, 6.18, 7.04], [7.902, 3.288, 10.142], [9.299, 10.493, 7.512], [8.293, 2.037, 11.164], [7.699, 8.581, 9.914], [4.215, 4.753, 15.031], [9.624, 7.906, 7.599], [8.859, 9.552, 10.509], [5.174, 7.097, 14.26], [6.717, 0.985, 13.524], [4.399, 10.108, 10.655], [0.422, 7.996, 5.233], [2.258, 0.791, 10.038], [6.983, 6.087, 10.659], [6.459, 7.505, 10.05], [3.931, 3.467, 7.144], [6.352, 2.299, 7.243], [4.395, 0.877, 6.332], [0.125, 0.099, 5.176], [2.744, 9.601, 5.383], [8.108, 0.136, 13.867], [2.33, 2.007, 11.098], [9.46, 7.758, 5.963], [9.277, 9.166, 12.012], [7.792, 2.586, 6.59], [8.871, 6.288, 5.743], [6.431, 4.97, 13.34], [7.074, 2.057, 12.246], [7.685, 7.941, 13.687], [8.246, 1.367, 5.6], [4.863, 9.332, 11.984], [8.867, 2.793, 7.801], [1.562, 3.211, 10.381], [2.251, 5.004, 8.674], [7.91, 5.144, 8.124], [0.527, 5.604, 12.518], [3.472, 9.816, 8.155], [10.238, 9.401, 9.658], [0.922, 2.148, 18.564], [2.157, 9.054, 20.027], [0.52, 9.306, 23.691], [0.84, 5.633, 16.213], [-0.545, 9.271, 19.828], [7.673, 0.388, 17.627], [2.174, 5.833, 20.063], [5.762, 5.807, 23.693], [1.184, 2.065, 16.534], [2.881, 7.246, 15.205], [0.834, 7.555, 21.874], [8.577, 9.31, 23.641], [8.574, 5.815, 23.648], [4.958, 4.488, 17.603], [-0.23, 0.465, 18.141], [4.615, 0.558, 23.262], [3.364, 4.065, 21.681], [7.206, 5.811, 22.172], [4.657, 9.318, 19.362], [3.598, 7.565, 19.594], [3.364, 0.558, 21.676], [6.09, 4.06, 21.878], [6.322, 5.842, 18.441], [6.089, 0.559, 21.877], [7.467, 7.454, 17.983], [3.32, 5.818, 23.639], [4.85, 2.452, 19.503], [2.299, 0.49, 18.307], [4.618, 4.059, 23.265], [3.88, 0.739, 19.543], [6.088, 7.56, 21.88], [3.739, 4.108, 19.572], [0.838, 0.558, 21.874], [8.617, 0.559, 21.687], [8.576, 2.309, 23.642], [5.763, 9.31, 23.694], [0.835, 4.062, 21.868], [1.952, 9.307, 22.158], [3.321, 9.31, 23.631], [8.634, 0.514, 19.534], [0.941, 9.242, 18.439], [-0.628, 0.557, 23.268], [8.616, 4.062, 21.688], [4.614, 7.559, 23.266], [2.504, 4.498, 17.947], [-0.628, 4.058, 23.269], [-0.629, 5.848, 19.789], [-0.63, 7.556, 23.272], [-0.535, 2.217, 19.908], [0.519, 5.804, 23.692], [7.438, 9.339, 19.996], [0.519, 2.311, 23.685], [4.772, 5.861, 19.855], [4.037, 5.052, 12.566], [3.519, 5.781, 16.728], [1.955, 5.809, 22.16], [7.204, 9.309, 22.17], [3.322, 2.31, 23.63], [8.812, 3.961, 19.604], [5.763, 2.309, 23.689], [8.694, 2.66, 16.382], [4.629, 0.799, 17.454], [7.207, 2.309, 22.168], [8.771, 7.629, 19.557], [1.954, 2.311, 22.156], [1.403, 9.575, 16.309], [7.51, 2.27, 19.939], [8.617, 7.556, 21.688], [7.429, 5.85, 20.112], [0.848, 5.846, 18.453], [2.982, 0.508, 16.254], [3.364, 7.558, 21.678], [3.779, 2.488, 11.648], [9.478, 5.182, 12.365], [1.5, 1.633, 12.454], [-0.054, 3.973, 18.195], [6.011, 9.264, 17.512], [-0.208, 7.608, 17.907], [9.648, 0.644, 15.928], [7.83, 6.283, 12.586], [7.597, 4.36, 18.038], [3.252, 3.305, 13.623], [6.498, 2.475, 17.105], [4.309, 9.416, 15.566], [6.219, 1.737, 14.803], [5.568, 4.031, 11.036], [3.252, 1.71, 14.785], [3.712, 8.84, 13.028], [4.83, 7.098, 17.531], [-0.123, 3.766, 15.998], [0.793, 7.64, 15.376], [2.342, 2.424, 19.984]]}, "notes_on_the_results": {"known_limit": "Where our DFT code holds a lanthanide's 4f shell in the core, it uses pslibrary's PAW files with an added f projector. That projector was set by agreement with VASP, so a repeat in VASP isn't wholly independent. "}, "run_times": ["melt and quench of 2 cells with the learned potential PET-MAD, 64 runs (164 atoms): 2,757 to 4,960 s each on 4 vCPUs (AMD EPYC, Intel Xeon).", "r²SCAN relaxation in our DFT code, 127 runs (164 atoms): 118 to 1,465 s each on 16 vCPUs (AMD EPYC, Intel Xeon).", "HSE06 single point in our DFT code, 4 runs (164 atoms): 840 to 1,235 s each on 16 vCPUs (Intel Xeon)."]}